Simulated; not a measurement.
{"fragment": "Si2Cl6", "formula": "Si2Cl6", "covered_by": "(Cp)*, 5 in the cell, or 3.0 a nm²", "abbreviations": {"Cp": "cyclopentadienyl, C5H5"}, "face": "tetragonal MoSi₂(112)", "about": "Part of a network of reactions for the thermal atomic layer deposition of MoSi2 on itself. The slab was cut from the crystal at rev-vdW-DF2's lattice (a = 3.215, c = 7.867 Å), and is 8.3 Å thick, with its lowest 57% of atoms held and Si outermost. In rev-vdW-DF2 it had the lowest surface energy of 19 endings of 9 low-index faces that aren't polar, each in its smallest cell, at chemical potentials midway between those of the film's equilibria with its two neighbouring solids. In rev-vdW-DF2's tests of this slab with Cl, CO and an adatom, a finer k-mesh than the energies' moved an energy of adsorption by up to 0.02 eV (1.8%), a wider cell (where the site was the same) by 0.03 eV (2.3%), and more held layers by 0.09 eV (7.4%), where the percentages are of those energies' mean size. Its outer atoms shift off their symmetric places, in patterns that lie within 0.02 eV a cell of one another. The film is taken to be this form of the crystal, though it may grow in another, or be amorphous.", "method": "Plane-wave PAW DFT in our DFT code. rev-vdW-DF2 made the structures and vibrations, from starts that learned potentials proposed, and r²SCAN+rVV10, optB88-vdW and RPBE are single points on those structures. optB88-vdW is close kin to rev-vdW-DF2, so their agreement shows little. RPBE has no dispersion, so it binds large fragments too weakly, to the slab and to each other. A star marks what is adsorbed. Energies are electronic, with no zero-point energy unless they say so. PET-MAD ran with D3 dispersion. The slab is Mo32Si80, with its lowest 64 atoms held, in a cell of 1.65 nm² by 30 Å, with a dipole correction. Its k-mesh is 2×2 shifted for structures and 2×2 shifted for energies, which are extrapolated from a Gaussian smearing of 0.2 eV. Each energy had a search for lower electronic states. rev-vdW-DF2's also tested for a magnet, and the other methods have spin only where it found one. In a bond or a structure the slab's atoms are marked (s) and the layer's (l), and z is from the slab's highest atom under the layer alone. Atoms count as bonded within 1.22 times the sum of their covalent radii plus 0.1 Å, and hollows of different stacking aren't told apart. Wavenumbers are with the slab held still, so by the reduced mass the stretch of a bond to one of its atoms is too low, by up to about half where that atom is much the lighter. The layer is held still too, so the stretch of a heavy atom's bond to one of its light atoms can be several times too low. The layer's copies are spectators, and whatever the equation names is added to them. Every structure has that same count, which stay whole on the slab but are arranged anew, and its energy is taken against the layer alone, as its own search arranged it, which needn't be the lowest way. What is added can squeeze the spectators into the rest of a small cell, which can cost more than on a wide face at this coverage. Only a metal atom that is added, bare or in a complex, may bond to spectators, and not if one of its ligands is their like. Any other bond to one counts as another species, and so as another step. Whether such a layer would form, or last at a process's temperature, isn't tested here.", "the_layer_alone_in_rev-vdW-DF2": {"copies_by_their_bonds": {"C to 1 Si": 5}}, "known_errors": ["Against 9 binding energies of H, O and small molecules on Ru, Rh and Ir, derived from measurements, the mean absolute error was 0.33 eV (29% of the mean size) in rev-vdW-DF2, 0.49 (43%) in r²SCAN+rVV10, 0.33 (29%) in optB88-vdW and 0.29 (25%) in RPBE. In rev-vdW-DF2, all of them were too strong. RPBE's error is mostly that of NH₃ and two alkanes, which it binds too weakly or not at all. In rev-vdW-DF2, 7 differences between them of over 0.2 eV (0.61 on average) were 25% off, and 100% had the right sign. So rev-vdW-DF2 missed our pass mark (0.2 eV and 25%, with differences under 50% off and 85% right in sign). Trends between faces are barely tested. No measured case had a halogen, a precursor or a large ligand, or was on Mo or a compound.", "That check is of clean faces. Among spectators only two values were checked, water's binding among O on Ru and CO's barrier to burning among O on Rh (with 0.44 of a layer, against the measured 0.5), and the mean absolute error was 0.18 eV (20% of the mean size) in rev-vdW-DF2, 0.33 (37%) in r²SCAN+rVV10, 0.18 (21%) in optB88-vdW and 0.27 (30%) in RPBE. These are too few for a pass.", "A lower arrangement may exist. A fragment that is no step's reactant has seldom had such a start.", "Of 161 random states and tops on covered faces, a search twice as long from another seed found one lower by over 0.1 eV for 29 (18%), by 1.12 eV at most, and only a higher one for 25. It found one for 1 of the 2 that had none.", "In 14 random cases with no spin in the narrower cells, VASP's r²SCAN+rVV10 gave the saddles' heights over their two ends within 0.008 eV of this program's on average (1.0% of their mean size), and 0.04 eV at worst."], "search": "The learned potential PET-MAD relaxed 56 starts, and then 32 changes to the lowest. The starts brought the free molecule down onto the layer or into a hole in it, or took its poses from the clean face, so a lower form may lie behind a barrier. Another learned potential relaxed the lowest again. DFT relaxed 5 of the proposed structures.", "reaction": "Si2Cl6(g) → Si2Cl6*", "its_energy_eV": {"covered": {"rev-vdW-DF2": -0.61, "r²SCAN+rVV10": -0.63, "optB88-vdW": -0.85, "RPBE": 0.43, "range": "1.28 eV, 203% of their mean size (0.24 eV without RPBE)", "signs": "differ, but only by RPBE's"}, "clean": {"rev-vdW-DF2": -0.58, "r²SCAN+rVV10": -0.6, "optB88-vdW": -0.73, "RPBE": 0.38}}, "rise_from_the_clean_face_eV": {"rev-vdW-DF2": -0.03, "r²SCAN+rVV10": -0.03, "optB88-vdW": -0.12, "RPBE": 0.05, "range": "0.17 eV, of values near zero (0.09 eV without RPBE)", "signs": "differ, but only by RPBE's"}, "in_rev-vdW-DF2": {"bonded": "no bond to the slab", "bonded_on_the_clean_face": "no bond to the slab", "bonds_to_the_slab_Å": "none, and the nearest contact is 3.33 Å", "own_bonds_Å": {"Cl1–Si2": 2.07, "Si2–Cl3": 2.04, "Si2–Cl4": 2.05, "Si2–Si5": 2.34, "Si5–Cl6": 2.04, "Si5–Cl7": 2.05, "Si5–Cl8": 2.05}, "bader_charge_e": -0.02, "bader_charges_e": {"Cl1": -0.74, "Si2": 2.12, "Cl3": -0.71, "Cl4": -0.72, "Si5": 2.17, "Cl6": -0.72, "Cl7": -0.72, "Cl8": -0.72}, "work_function_eV": {"the_layer_alone": 4.54, "with_it": 4.44}, "wavenumbers_cm-1": "16 19 20 27 30 33 45 62 65 117 118 123 164 165 197 197 227 329 430 546 568 575 579 594", "to_the_nearest_spectators_Å": ["Cl6–H(l) 3.06", "Cl1–H(l) 3.07", "Cl1–H(l) 3.13"], "structure_Å": "Cl1 0.00 0.00 3.03; Si2 -0.52 0.26 5.02; Cl3 -0.24 2.22 5.53; Cl4 -2.48 -0.26 5.25; Si5 0.91 -1.07 6.31; Cl6 0.62 -3.05 5.88; Cl7 2.83 -0.53 5.83; Cl8 0.56 -0.73 8.30; H(l) -0.42 -3.07 3.00; H(l) 2.55 1.52 2.23; H(l) 2.35 -2.06 2.81"}, "notes": ["Some of the clean face's values are from a cell of another width."], "run_times": ["a search for a fragment's layers with the learned potential PET-MAD (212 atoms): 7,600 s on 16 vCPUs (AMD EPYC).", "anneals by molecular dynamics, and relaxations with a learned potential, and not DFT (162 atoms): 131 s on one shared H100.", "relaxations with a learned potential, and not DFT, 2 runs (162 to 170 atoms): 3 s each on one shared H100.", "rev-vdW-DF2 relaxation of a slab in our DFT code, 10 runs (162 to 170 atoms): 336 to 675 s each on 16 vCPUs (AMD EPYC, Intel Xeon).", "rev-vdW-DF2 single point on a slab in our DFT code, with a search for lower electronic states, 4 runs (162 to 170 atoms): 126 to 1,001 s each on 16 vCPUs (AMD EPYC, Intel Xeon).", "a search for a fragment's poses with the learned potential PET-MAD (120 atoms): 994 s on 16 vCPUs (Intel Xeon).", "a search for a fragment's poses among spectators with the learned potential PET-MAD (170 atoms): 1,390 s on 16 vCPUs (Intel Xeon).", "r²SCAN+rVV10 single point on a slab in our DFT code, with a search for lower electronic states, 2 runs (162 to 170 atoms): 130 to 271 s each on 16 vCPUs (AMD EPYC, Intel Xeon).", "optB88-vdW single point on a slab in our DFT code, with a search for lower electronic states, 2 runs (162 to 170 atoms): 87 to 120 s each on 16 vCPUs (Intel Xeon).", "RPBE single point on a slab in our DFT code, with a search for lower electronic states, 2 runs (162 to 170 atoms): 34 to 39 s each on 16 vCPUs (AMD EPYC).", "rev-vdW-DF2 force constants of an adsorbate by finite differences in our DFT code, 2 runs (170 atoms): 600 to 619 s each on 16 vCPUs (AMD EPYC)."]}